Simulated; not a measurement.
{"formula": "Rb2Hg2IrO6", "space_group": "P-1", "property": "relaxed structure and formation energy", "method": {"name": "r²SCAN", "program": "dft", "known_error": "On oxides and halides in our tests, it missed measured formation enthalpies by 0.07 eV per atom and volumes by 1% on average. Its competing phases and elements may have used any of our builds. Put on one zero, their energies agreed within 0.13 meV per atom in nine of ten, but about one magnetic run in fifty ended in another state."}, "notes": ["A learned potential took the relaxation's first steps, and DFT finished it. No distortion of lower symmetry was looked for, except any that an order of spins or orbitals brings, so the crystal may be unstable against one.", "The values with spin–orbit coupling rest on a further run, with no atom moved and the spins started along c. All the others leave it out.", "The hull is built from a list of measured and predicted phases of these elements, in the same method. Most of those were relaxed by a learned potential and then loosely by DFT, which in a few left the potential's cell as it was.", "In our tests the cohesive energies of 22 transition metals missed by 0.4 eV per atom on average, and a compound carries its elements' errors in proportion.", "A label such as O1 counts that element's sites, in the structure's order.", "The formation energy is relative to bcc Rb, solid Hg, fcc Ir and O₂ molecules.", "Our list of phases has no other structure of this formula, so none was compared.", "Its gap is called direct or indirect in the zone of the magnetic cell, which is twice as large as the crystal's primitive cell and folds its bands.", "The magnetic orders were compared without spin–orbit coupling, which is strong on Ir, and can change which is lowest.", "r²SCAN can choose the wrong magnetic order, or give one to a crystal that really has none."], "caution": "Some of these results are doubtful; see the notes after them.", "values": {"formation_energy_eV_per_atom": -0.908, "energy_above_hull_meV_per_atom": 37, "cohesive_energy_eV_per_atom": 3.33, "band_gap_eV": 0.8, "gap_is_direct": false, "least_direct_gap_eV": 0.83, "density_g_per_cm3": 7.24, "volume_Å3_per_atom": 17.95, "magnetic_order": "antiferromagnetic", "kind_of_order_is_decided_in_this_method": true, "net_moment_μB_per_formula_unit": 0.0, "formation_energy_with_spin_orbit_eV_per_atom": -0.918, "band_gap_with_spin_orbit_eV": 0.72, "dimensions_of_bonding": 3, "is_polar": false, "nearest_neighbours_Å": {"Ir–O": 1.87, "Hg–O": 2.05, "Rb–O": 2.78}, "neighbours": {"Rb": "6 O at 2.78 to 3.01 Å [1 more O at 3.75 Å]", "Hg": "5 O (2 at 2.05 to 2.06 and 3 at 2.74 to 2.75 Å, the nearest two 167° apart) [1 more O at 2.96 Å]", "Ir": "6 O (2 at 1.87 and 4 at 1.99 Å) [IrO₆ octahedron]", "O1": "1 Ir at 1.99 Å, 1 Hg at 2.05 Å (Ir–O–Hg 110°) and 2 Rb at 2.91 and 2.92 Å", "O2": "1 Ir at 1.99 Å, 2 Hg at 2.06 and 2.74 Å and 2 Rb at 2.87 and 2.88 Å", "O3": "1 Ir at 1.87 Å, 2 Hg at 2.74 and 2.75 Å and 2 Rb at 2.78 and 3.01 Å"}, "shortest_distances_of_other_pairs_Å": {"Hg–Hg": 3.3, "Hg–Ir": 3.31, "Rb–Rb": 3.38, "Rb–Hg": 3.59, "Rb–Ir": 3.82}, "lowest_mixture_of_other_formulas": [{"formula": "HgO", "space_group": "Pnma", "share_of_atoms": 0.364, "formation_energy_eV_per_atom": -0.403, "structure_is_from": "the Materials Project"}, {"formula": "Rb3IrO5", "space_group": "P3_121", "share_of_atoms": 0.327, "formation_energy_eV_per_atom": -1.299, "structure_is_by_analogy": true}, {"formula": "Rb4Ir3O10", "space_group": "Cmce", "share_of_atoms": 0.309, "formation_energy_eV_per_atom": -1.211, "structure_is_by_analogy": true}], "energy_above_that_mixture_meV_per_atom": 37}, "structure": {"cell": {"a": 5.746, "b": 6.12, "c": 6.736, "alpha": 103.02, "beta": 101.38, "gamma": 114.97}, "sites": [["Rb", "2i", 0.1546, 0.7962, 0.4842], ["Hg", "2i", 0.3667, 0.7033, 0.0013], ["Ir", "1a", 0, 0, 0], ["O", "2i", 0.0069, 0.6839, 0.853], ["O", "2i", 0.2357, 0.1978, 0.8531], ["O", "2i", 0.3068, 0.0962, 0.2304]], "relaxed_in": "r²SCAN", "before_relaxation": {"source": "a calculated one from the Alexandria database", "space_group": "C2/m", "cell": {"a": 6.206, "b": 10.131, "c": 6.711, "beta": 109.79}, "sites": [["Rb", "4g", 0, 0.1811, 0], ["Hg", "4h", 0, 0.339, 0.5], ["Ir", "2c", 0, 0, 0.5], ["O", "4i", 0.2005, 0, 0.3305], ["O", "8j", 0.1917, 0.1377, 0.6731]]}}, "notes_on_the_results": {"notes": ["The crystal's relaxation began in space group C2/m with 11 atoms in the primitive cell, and didn't keep that symmetry.", "Through its 5 O, Hg shares edges with 2 Hg and 2 Ir, and a corner with 1 Ir. Through its 6 O, Ir shares edges with 4 Hg, and corners with 2 Hg. That count leaves out Rb.", "Against the structure on which the magnetic orders were first compared, the lowest one's relaxation strains the crystal by up to 6.5% and shifts atoms by up to 0.47 Å.", "Without a U, the gap in r²SCAN of a compound with moments on an open d shell can be several times too narrow."]}, "run_times": {"relaxation_and_ground_state": ["The learned potential PET-MAD, first guess at the structure, which DFT may not use (11 atoms): 16 s on 4 vCPUs (AMD EPYC).", "r²SCAN single point, 14 runs (11 atoms): from 12 s (100 k-points, light settings) to 36 s (100 k-points, spin-polarised, light settings) on 4 vCPUs (Intel Xeon), summing to 6.8 min.", "r²SCAN single point, 13 runs (spin-polarised): from 9 s (22 atoms, 64 k-points, light settings) to 39 s (11 atoms, 512 k-points) on 16 vCPUs, summing to 4.1 min.", "r²SCAN relaxation, 7 runs (spin-polarised): from 15 s (11 atoms, 192 k-points, 7 steps) to 1.8 min (22 atoms, 108 k-points, 12 steps) on 16 vCPUs, summing to 5.3 min.", "r²SCAN single point with band energies, 3 runs (22 atoms, spin-polarised): from 13 s (32 k-points, bands at 11 k-points) to 90 s (108 k-points, bands at 203 k-points) on 16 vCPUs (Intel Xeon), summing to 2.5 min.", "r²SCAN+SOC single point with band energies (22 atoms, 32 k-points, bands at 11 k-points): 86 s on 16 vCPUs (Intel Xeon).", "Together these used 4.0 vCPU-hours."]}}